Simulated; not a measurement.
{"formula": "Li3AgU2Te6", "space_group": "C2/m", "property": "refractive index and optical absorption", "method": {"name": "r²SCAN+rVV10 by independent particles, moved to HSE06's gap, without excitons, local fields, phonons or spin–orbit coupling", "program": "dft", "known_error": "We have no test on magnets, and in our tests on 54 other crystals with direct gaps over 1.2 eV, it missed the refractive index measured below the gap by 3% on average."}, "notes": ["Spin–orbit coupling, which is left out, splits a partly filled f shell, and may change the gap and this spectrum markedly.", "The onsets share the error of HSE06's gap. We have no test on such magnets, and in our tests on four magnetic dioxides of actinides HSE06 missed the measured gap by 0.3 eV on average.", "The remaining notes are on the crystal's structure and ground state.", "A partly filled 5f shell has several states in r²SCAN, and a calculation can end in one that is up to 0.1 eV per atom above the lowest, with another gap and another ranking of the magnetic orders.", "The ground state's moments on uranium are the spins alone, without the orbital moments that spin–orbit coupling brings. The real moments on uranium, and their order, may be quite different, or they may vanish.", "r²SCAN+rVV10 can choose the wrong magnetic order, or give one to a crystal that really has none."], "caution": "Some of these results are doubtful; see the notes after them.", "structure": {"cell": {"a": 7.409, "b": 12.947, "c": 7.426, "beta": 109.47}, "sites": [["Li", "2a", 0, 0, 0], ["Li", "4g", 0, 0.33, 0], ["Ag", "2d", 0, 0.5, 0.5], ["U", "4h", 0, 0.166, 0.5], ["Te", "4i", 0.249, 0, 0.7609], ["Te", "8j", 0.2482, 0.1679, 0.2464]], "relaxed_in": "r²SCAN+rVV10", "starting_structure": "a calculated one from the Alexandria database"}, "values": {"refractive_index_at_long_wavelengths": 3.26, "electronic_permittivity": 10.6, "refractive_index_at_589_nm": 2.84, "refractive_index_at_589_nm_by_polarisation": {"at 5° from a": 2.49, "along b": 2.93, "nearly perpendicular to the ab plane": 3.07}, "birefringence_at_long_wavelengths": 0.783, "birefringence_at_589_nm": 0.581, "abbe_number": null, "onset_of_direct_absorption_at_1_per_μm_eV": 1.35, "onset_above_band_gap_eV": 0.06, "onset_of_direct_absorption_at_10_per_μm_eV": 1.38, "direct_absorption_at_589_nm_per_μm": 14, "efficiency_of_an_ideal_solar_cell_0.5_μm_thick_by_direct_absorption_percent": 31.6}, "ground_state": {"method": "r²SCAN+rVV10", "program": "dft", "energy_above_hull_meV_per_atom": 59, "magnetic_order": "antiferromagnetic"}, "notes_on_the_results": {"notes": ["Every transition is moved up by 1.02 eV, which makes the least direct gap 1.35 eV, as in HSE06. The band gap in HSE06 is 1.29 eV, and without phonons nothing is absorbed between the two.", "The transition across r²SCAN+rVV10's least direct gap is weak: its Kane energy 2|p|²/m is 0.06 eV, as a mean over polarisations. The first transition at that point whose mean Kane energy is 1 eV or more lies 2.69 eV higher. But absorption is strong just above that gap, so the transition across the least direct gap doesn't describe the edge.", "The polarisations' onsets lie close together: their spread, from where one reaches 1 per μm to where all do, is 0.05 eV.", "Up to 8 eV, the mean ε₂, smoothed by 0.1 eV, has peaks of 16 at 1.5 eV, 9.3 at 4.2 eV and 11 at 6.9 eV.", "Light of 589 nm lies above the direct gap, so the index there is the real part of a complex one, which we haven't tested and which can change fast with the wavelength. The mean index rises by 0.5202 from 656 to 486 nm, for an Abbe number of 3.5, which doesn't count, since the crystal absorbs at or near those wavelengths.", "Sunlight (AM1.5G) offers 36.2 mA/cm² above the band gap of 1.29 eV, of which a film 500 nm thick on a mirror, with no reflection at its front, absorbs 34.7 by direct transitions. With only the radiative loss of a perfect absorber with that gap, a film's efficiency would be 31.6%. That is as uncertain as the absorption near the edge.", "The shift exceeds the gap that it corrects, so the strength of the absorption near the edge is uncertain. Where that absorption is strong, the index is uncertain too, even at long wavelengths. In a magnet one shift for all transitions is crude, and those within an ion's own shell, which colour many such crystals, are missing. With uranium, spin–orbit coupling could lower the edge by anything from almost nothing to about 1.2 eV, and no value from this spectrum is corrected for that. If p, d or f levels of uranium and Te form a band edge, spin–orbit coupling mixes them, which can brighten a weak or forbidden transition, though not one that parity forbids. r²SCAN+rVV10 misplaces the f levels of uranium, so the transitions from or to them are unreliable.", "The remaining notes are on the crystal's structure and ground state.", "The ground state's band edges weren't searched for again with spin–orbit coupling, so its gap with that may be too wide.", "In r²SCAN+rVV10, a gap as narrow as this crystal's is often half the real one, or less."]}, "run_times": {"this_property": ["HSE06 single point with band energies, 2 runs (24 atoms, 12 k-points, bands at 8 k-points, spin-polarised): 36 to 44 min each on 32 vCPUs (Intel Xeon).", "PBEsol+U single point, 2 runs (24 atoms, 4 k-points, spin-polarised): 20 to 84 s each on 4 vCPUs (Intel Xeon).", "PBEsol+U search for the lowest filling of the orbitals (24 atoms, 4 k-points, spin-polarised, light settings): 4.8 min on 4 vCPUs (Intel Xeon).", "r²SCAN+rVV10 single point with independent-particle optics, 2 runs (24 atoms, 75 k-points, spin-polarised): 4.5 min (1 k-point for the optics, 79 empty bands) and 26 min (167 empty bands, k·p interpolation between the k-points) on 16 vCPUs.", "Together these used 51 vCPU-hours."]}}